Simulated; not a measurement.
{"formula": "La3ZnGaSe7", "space_group": "P6_3", "property": "band gap under pressure", "method": {"name": "r²SCAN+rVV10, from cells of slightly less and more volume with the shape and atoms relaxed, at 0 K", "program": "dft", "known_error": "In our tests of r²SCAN on nine mostly stiff crystals without moments, the gap's dE/d ln V was on average 1.0 eV from the measured one and its dE/dP 7 meV per GPa, though a soft crystal's error per GPa can be many times that."}, "notes": ["The remaining notes are on the crystal's structure and ground state.", "The gap in r²SCAN+rVV10 is typically 20 to 30% too narrow, by our tests."], "structure": {"cell": {"a": 10.616, "c": 6.366}, "sites": [["La", "6c", 0.1458, 0.3744, 0], ["Zn", "2a", 0, 0, 0.4359], ["Ga", "2b", "1/3", "2/3", 0.5872], ["Se", "2b", "1/3", "2/3", 0.2146], ["Se", "6c", 0.0934, 0.5736, 0.7328], ["Se", "6c", 0.1007, 0.2547, 0.4677]], "relaxed_in": "r²SCAN+rVV10", "starting_structure": "a guess, made by putting other elements into another crystal's structure, and relaxing or resizing it with learned potentials"}, "values": {"gap_slope_with_pressure_meV_per_GPa": -77.9, "gap_slope_with_log_volume_eV": 4.1, "least_direct_gap_slope_with_log_volume_eV": 2.01, "hydrostatic_bulk_modulus_GPa": 52.6}, "ground_state": {"method": "r²SCAN+rVV10", "program": "dft", "energy_above_hull_meV_per_atom": 0, "band_gap_eV": 2.01, "magnetic_order": "none"}, "notes_on_the_results": {"notes": ["With 2% less and more volume (steps of 0.02 in ln V), and the shape and atoms relaxed, the pressure changes by +1.11 and −1.00 GPa, which is a bulk modulus of 52.6 GPa. Each 1% of volume changes a by 0.26% and c by 0.49%.", "The r²SCAN+rVV10 gap changes by −86 meV when squeezed and by +78 meV when stretched, so dE/d ln V is 4.10 eV and dE/dP is −77.9 meV per GPa.", "The least direct gap changes by −42 meV when squeezed and by +39 meV when stretched, so its dE/d ln V is 2.01 eV and its dE/dP is −38.3 meV per GPa."]}, "run_times": {"this_property": ["r²SCAN+rVV10 relaxation in a fixed cell, 7 runs (24 atoms, 96 k-points): from 26 s (1 step) to 66 s (5 steps) on 16 vCPUs (AMD EPYC), summing to 4.8 min.", "r²SCAN+rVV10 single point with band energies, 3 runs (24 atoms, 36 k-points, bands at 34 k-points): 27 to 34 s each on 16 vCPUs (AMD EPYC), summing to 92 s.", "Together these used 1.7 vCPU-hours."]}}